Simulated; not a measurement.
{"formula": "V2Au3Sb4", "space_group": "P6_3/mmc", "property": "Mössbauer parameters", "of": {"nucleus": "197Au"}, "method": {"name": "r²SCAN", "program": "dft", "known_error": "Those of linear gold(I) were 11 to 38% too small, and those of square-planar gold(III) up to 1.9 mm/s off, most of all where the measured one is near zero. These runs use the DFT code's usual PAW data, as the ground state did."}, "notes": ["The hyperfine field rests on the calculated magnetic order, leaves out its orbital and dipolar parts, which can be as large, and isn't given as a value. It has hardly been tested at this nucleus, and may be several times off.", "Spin–orbit coupling is left out, which can move the gradients at and beside Au and Sb. In our tests it moved some heavy elements' by next to nothing, and Bi's in Bi₂Se₃ by over half.", "The gradients are those of the magnetic state, whose order, uneven filling of the orbitals or slight distortion can give a site a gradient or an asymmetry that the structure's symmetry forbids.", "Where the asymmetry is near 1, the signs and Vzz's axis say little.", "A range runs over a site's atoms, which the magnetic state makes differ.", "The remaining notes are on the crystal's structure and ground state.", "r²SCAN can give a metal moments that are too large, or that the real one lacks, and can choose the wrong order."], "caution": "The crystal's structure or ground state is in some doubt; see the notes after the results.", "values": {"sites": {"Au": {"isomer_shift_mm_per_s": null, "quadrupole_splitting_mm_per_s": {"from": 1.74, "to": 1.96}, "Vzz_1e21_V_per_m2": {"from": 14.9, "to": 17.5}, "asymmetry": {"from": 0.59, "to": 0.85}, "Vzz_axis": "at right angles to c", "contact_hyperfine_field_T": null}}}, "structure": {"cell": {"a": 8.891, "c": 5.574}, "sites": [["V", "2a", 0, 0, 0], ["V", "2c", "1/3", "2/3", 0.25], ["Au", "6g", 0.5, 0, 0], ["Sb", "2d", "1/3", "2/3", 0.75], ["Sb", "6h", 0.1529, 0.3058, 0.25]], "relaxed_in": "r²SCAN", "starting_structure": "a guess, made by putting other elements into another crystal's structure, and relaxing or resizing it with learned potentials"}, "ground_state": {"method": "r²SCAN", "program": "dft", "energy_above_hull_meV_per_atom": 62, "magnetic_order": "ferrimagnetic"}, "notes_on_the_results": {"notes": ["The parameters are for atoms at rest. Velocities are for the γ ray of 77.3 keV. The splitting has the sign of eQVzz, for the ground level's tabulated quadrupole moment Q of +547 mb (Stone, IAEA, INDC(NDS)-0833, 2021).", "At Au the isomer shift comes out as +0.93 to +1.04 mm/s.", "At Au the calculation gives a contact hyperfine field of size 8.5 to 49.1 T.", "By Löwdin's projections in the DFT code, Au's d orbitals hold 9.68 electrons, and dxy + dx²−y² − (dxz + dyz)/2 − dz² is −0.05, with z along the axis of Vzz. These counts move charge from anions to cations, so they compare only between sites with like neighbours, and to about 0.03 electron. A positive imbalance makes Vzz more positive, but uneven p orbitals, which aren't counted, often outweigh it.", "The isomer shift is against a source in Pt, from the density at the nucleus by a straight line that is fitted to the measured shifts of 12 sites. It misses those by nearly a fifth of their range, so the shift isn't given as a value.", "The remaining notes are on the crystal's structure and ground state.", "In its magnetic order, a distortion shifts atoms by up to 0.03 Å, which is averaged out in the structure that is given."]}, "run_times": {"this_property": ["r²SCAN single point with electric field gradients (36 atoms, 144 k-points, spin-polarised): 4.5 min on 16 vCPUs (Intel Xeon).", "r²SCAN single point with electric field gradients on a coarser k-mesh as a check (36 atoms, 100 k-points, spin-polarised): 1.8 min on 16 vCPUs (Intel Xeon).", "r²SCAN single point (36 atoms, 144 k-points, spin-polarised): 6.3 min on 16 vCPUs (Intel Xeon).", "Together these used 3.4 vCPU-hours."]}}